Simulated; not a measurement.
{"formula": "Ca2Au", "space_group": "Pnma", "property": "surface energy and work function", "of": {"face": "(0 0 1)", "termination": "Ca, with Au at 0.45 Å, Ca at 0.89 Å and Ca at 2.22 Å beneath it as cut"}, "method": {"name": "r²SCAN on a slab", "program": "our DFT code", "known_error": "In our r²SCAN tests, work functions were 0.2 eV too low on average and up to 0.7 (37 faces of 16 crystals), and five elements' mean surface energies within 21% of measurement; compounds' are untested."}, "notes": ["The surface stress is rough: in our test on one face of a metal, it went from 0.8 to 1.9 N/m with the mesh and the thickness.", "The cut breaks 16.4 Ca–Au (3.04 to 3.54 Å) and 16.4 Ca–Ca (3.64 to 3.91 Å) bonds per nm², for the two new faces together.", "The slab is bare and stoichiometric. A learned potential (PET-OMat) chose its cut and starting positions, from which r²SCAN relaxed it. A reconstruction may have been missed, and no other thickness was tried.", "The values leave out spin–orbit coupling."], "caution": "The crystal's structure or ground state is in some doubt; see the notes after the results.", "values": {"surface_energy_J_per_m2": 0.59, "work_function_eV": 2.84, "tensile_surface_stress_averaged_over_directions_N_per_m": 0.3, "outer_atoms_move_out_from_slab_middle_A": {"Ca": -0.01}}, "structure": {"cell": {"a": 7.886, "b": 4.653, "c": 9.364}, "sites": [["Ca", "4c", 0.0235, 0.25, 0.1663], ["Ca", "4c", 0.1458, 0.25, 0.5708], ["Au", "4c", 0.2544, 0.25, 0.8818]], "relaxed_in": "r²SCAN", "starting_structure": "a calculated one from the Alexandria database", "slab": {"atoms": 24, "thickness_A": 18.7, "surface_cell": {"a": 4.65, "b": 7.89, "gamma": 90.0}}}, "ground_state": {"method": "r²SCAN", "program": "our DFT code", "energy_above_hull_meV_per_atom": 5, "magnetic_order": "none"}, "repeats": [{"of": "a slab", "report": ["VASP repeated this slab, with its atoms where our DFT code left them. Its figures, with our DFT code's in brackets, are: surface energy 0.59 J/m² (0.59 J/m²); surface stress 0.3 N/m (0.3 N/m); work function 2.85 eV (2.84 eV).", "Its runs were for 2 slabs together."]}], "notes_on_the_results": {"notes": ["The remaining notes are on the crystal's structure and ground state.", "Learned potentials relaxed some other structures of this formula and put them higher, and DFT didn't calculate them, so one may still be lower."]}, "run_times": {"this_property": ["The learned potential PET-OMat, first guess at the structure, which DFT may not use (12 atoms): 12 s on 4 vCPUs (AMD EPYC).", "The learned potential PET-OMat, screening and relaxations of candidate slabs, 3 runs (at most 112 atoms): from 37 s (1 face) to 2.7 min (13 faces) on 16 vCPUs, summing to 4.1 min.", "Our DFT code, r²SCAN relaxation in a fixed cell, 4 runs (24 atoms, cell with vacuum, 4 steps): from 45 s (24 k-points) to 1.9 min (32 k-points) on 16 vCPUs (Intel Xeon), summing to 4.5 min.", "Our DFT code, r²SCAN single point, 7 runs: from 21 s (12 atoms, 660 k-points) to 90 s (24 atoms, 60 k-points, cell with vacuum) on 16 vCPUs, summing to 5.4 min.", "Together these used 3.7 vCPU-hours.", "These runs were for 4 cuts of its faces together."]}}